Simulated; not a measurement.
{"property": "migration barrier of a dopant or an impurity", "host": "LaAlO3", "host_structure": "rhombohedral", "guest": "Cu", "defect": "interstitial Cu", "charge": 1, "unpaired_electrons": 0, "choice_of_charge": "A rough first look in r²SCAN tried the charges +2, +1 and 0, and set aside 0, for which it had no lowest form that held its carriers. This one was taken as the lowest of the rest over part of the gap. It needn't be the stable one at a given Fermi level.", "definition": "The highest point of the lowest path that was found on which the guest can travel without end in at least one direction, counted from the defect's lowest form (a form is a relaxed local minimum), at a fixed charge and spin. As for diffusion in equilibrium, the path needn't pass through that form, though a guest that starts there has to get out of it first. The guest may take a host atom's site while that atom stays beside it (within 3.3 Å for the lowest form, unless the path has a lower one, and about 4.7 Å on the way, or 0.3 Å more in the larger cell). It leaves out the energy to form the defect, and any trapping at others.", "method": "Plane-wave PAW DFT in our DFT code, on the host's r²SCAN lattice, with the supercell fixed and all atoms free. Forms were relaxed from many starts and joined by climbing-image elastic bands, in r²SCAN at 420 eV, in 80 sites with one mean-value k-point. The search then went on from its low forms and hops in 270 sites with the Γ point. In all it took 55 relaxations and 29 bands in r²SCAN. r²SCAN's barrier is from single points on the deciding structures, at 520 eV with one mean-value k-point. HSE06's adds to each of those the change from r²SCAN to HSE06 in the 80-site cell, where both relaxed the forms and the bands. HSE06 had no search of its own. The barrier has no spin polarisation. Single points at 420 eV, with the searches' k-points, then tested the lowest form and the highest saddle against r²SCAN's triplet and, if that lay under 2.5 eV above, against a start with opposite spins. Warnings about magnetism can come from those. A charged cell has a uniform background, and no correction, which would nearly cancel in a barrier. There is no zero-point, thermal, spin–orbit or added dispersion term.", "known_errors": "Against measured barriers of interstitials, r²SCAN missed 13 in covalent semiconductors, mostly silicon, by 0.11 eV on average (at worst 0.75 too low); 5 of H, Li and He in TiO₂, SnO₂ and In₂O₃ by 0.42 eV on average (at worst 1.15 too low); and 10 loosely measured ones, most in nitrides, by 0.43 eV on average (at worst 1.15 too low). HSE06 did about as well. None was of a halogen or in HfO₂, ZrO₂ or Al₂O₃, and a measured barrier can include trapping or be along a harder direction. The search can miss a lower form or path. A second one, with other random starts and twice the effort, moved 3 of 97 barriers by over 0.1 eV. VASP, on the same structures, came within 0.02 eV of 18 r²SCAN barriers of closed-shell defects in hosts with a gap, on average, and 0.11 at worst.", "migration_barrier_eV": {"r2SCAN": 1.08, "HSE06": 1.07}, "r2SCAN_barrier_is_for_travel": "in all three dimensions, to within about 0.05 eV", "directions": {"about": "These are r²SCAN's as relaxed, and those by extent count from form A. Directions and planes are in the conventional cell, and stand for their equivalents, which together may span more dimensions than one path does. All but the lowest had a lighter search, and so are upper bounds.", "r2SCAN_barriers_by_extent_of_travel_eV": {"within the (0 0 1) plane": 1.08, "in all three dimensions": 1.09}}, "path": {"about": "Structures and energies here are r²SCAN's as relaxed, before the final single points, and energies count from form A. A letter stands for all of a form's copies by symmetry, and a hop may be taken either way. Up to five of the lowest forms are listed, with those on the path. Other atoms than those named may lie well off their sites.", "forms": {"A": {"r2SCAN_energy_eV": 0.0, "is": "Cu between the sites. Nearest to the guest are 4 O at 1.91 to 2.11 Å."}}, "hops": [{"hop": 1, "between": ["A", "A"], "largest_moves": "Cu by 2.7 Å", "r2SCAN_energies_along_it_eV": [0.0, 0.02, 0.19, 0.79, 1.09, 0.66, 0.14, 0.03, 0.0], "is_the_highest": true}], "a_sequence_of_hops_that_repeats": [1, 1], "at_the_highest_saddle": "Nearest to the guest are 3 O at 1.84 to 1.93 Å, 1 Al at 2.17 Å and 1 La at 2.19 Å."}, "r2SCAN_as_relaxed_by_sites_in_the_supercell_eV": {"80": 1.08, "270": 1.08, "80, for the larger cell's form and saddle": 1.21}, "structures": {"about": "The cells are the host's r²SCAN ones. The atoms are those within 4.5 Å of the guest, in Å from it, as r²SCAN relaxed them. The saddle needn't lie beside the lowest form.", "space_group": "R-3c (167)", "conventional_cell_ang": [[5.368, 0.0, 0.0], [-2.684, 4.649, 0.0], [0.0, 0.0, 13.11]], "supercell_ang": [[-8.052, -4.649, 13.11], [-8.052, 4.649, -13.11], [0.0, -9.297, -13.11]], "lowest_form": ["Cu 0.00 0.00 0.00", "O 0.10 1.50 1.18", "O -0.10 -1.50 -1.18", "O -1.56 -0.82 1.16", "O 1.56 0.82 -1.16", "La -1.69 0.99 -1.38", "La 1.69 -0.99 1.38", "Al -1.36 0.77 2.21", "Al 1.36 -0.77 -2.21", "Al -1.36 -2.35 0.01", "Al 1.37 2.35 -0.01", "O -0.11 2.96 -1.10", "O 0.12 -2.96 1.10", "O -2.60 1.68 1.05", "O 2.61 -1.68 -1.05", "O -0.06 -0.16 3.29", "O 0.06 0.16 -3.30", "O -2.79 -1.66 -1.09", "O 2.79 1.66 1.09", "O -1.21 2.31 3.30", "O 1.21 -2.31 -3.30", "O -1.21 -3.88 -1.07", "O 1.22 3.88 1.07", "O -2.65 -0.10 -3.30", "La -1.33 3.87 1.09", "O 2.65 0.10 3.30", "La 1.34 -3.87 -1.09", "O -4.01 0.78 -1.11", "La -1.34 -2.33 3.28", "O 4.02 -0.78 1.11", "La 1.35 2.33 -3.28", "La -1.35 -2.32 -3.29", "La 1.35 2.32 3.29", "La -4.04 -0.77 1.10", "La 4.04 0.77 -1.10", "O -2.77 0.15 3.28", "O 2.78 -0.15 -3.28", "O -2.59 -3.25 1.10", "O 2.60 3.25 -1.10", "O -1.52 2.37 -3.35", "O 1.53 -2.37 3.35", "O -2.81 3.20 -1.16", "O 2.81 -3.20 1.16"], "highest_saddle": ["Cu 0.00 0.00 0.00", "O 0.28 0.13 -1.81", "O 0.08 -1.80 0.60", "O 1.67 0.56 0.79", "Al 1.81 -1.09 -0.48", "La -1.74 0.96 0.92", "O -2.52 -0.08 -1.38", "O -0.05 2.83 0.68", "Al -1.31 0.73 -2.63", "La 1.43 2.29 -1.54", "La -1.28 -2.42 -1.52", "O -1.38 2.32 -1.59", "Al 1.40 2.24 1.78", "O -1.38 -0.77 2.78", "O 1.41 -2.37 -1.64", "O 0.13 1.42 2.94", "Al -1.30 -2.41 1.79", "O -2.70 -1.75 0.69", "O 2.99 -0.19 -1.41", "La 1.41 -0.87 2.89", "O 2.77 -1.93 0.68", "O -1.26 -0.91 -3.62", "Al -1.27 3.80 -0.42", "O 2.63 3.06 0.59", "Al -3.97 -0.87 -0.42", "La 1.42 -0.88 -3.74", "O -0.11 1.57 -3.87", "O -4.04 0.66 0.82", "O 0.13 -3.02 2.91", "O -2.79 3.08 0.62", "Al -1.28 0.68 4.00", "O -2.62 1.68 2.94", "La 4.17 0.70 0.70", "O -1.25 -4.04 0.80", "La 1.40 -4.03 0.70", "O 2.82 1.64 2.89"]}, "warnings_in_any_run_including_those_set_aside": {"cutoff_below_recommended": "The cutoff of 420 eV is below the recommended 500 eV."}, "run_times": ["a first look at one charge, with several r²SCAN relaxations side by side, in our DFT code (81 atoms): 263 s on 16 vCPUs (AMD EPYC).", "a stretch of the search, which is many r²SCAN relaxations and elastic bands, in our DFT code, 2 runs (81 to 271 atoms): 2,490 to 4,834 s each on 16 vCPUs (AMD EPYC).", "r²SCAN single point, in our DFT code, 2 runs (81 atoms): 17 s each on 16 vCPUs (AMD EPYC).", "r²SCAN single point, at the higher cutoff and on the finer mesh, in our DFT code, 3 runs (271 atoms): 92 to 101 s each on 16 vCPUs (AMD EPYC).", "relaxations in r²SCAN and then in HSE06, in our DFT code (81 atoms): 82 s on 16 vCPUs (AMD EPYC).", "elastic bands in r²SCAN and then in HSE06, with their ends' relaxations, in our DFT code, 2 runs (81 atoms): 500 to 512 s each on 16 vCPUs (AMD EPYC).", "HSE06 single point, in our DFT code (81 atoms): 49 s on 16 vCPUs (AMD EPYC).", "r²SCAN single points that test a closed shell against spin-polarised states, in our DFT code, 3 runs (81 to 271 atoms): 43 to 212 s each on 16 vCPUs (AMD EPYC)."]}